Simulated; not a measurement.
{"formula": "HfCrP", "space_group": "Pnma", "property": "plasma frequency and Fermi velocity", "method": {"name": "r²SCAN", "program": "The DFT code and BoltzTraP2 26.3.1", "known_error": "In our tests on 28 metals, its plasma frequencies missed the measured ones by 13% in the median and were mostly too high, most of all in the magnets Fe and FeSn, at 1.7 and 2.6 times the measured."}, "notes": ["BoltzTraP2 interpolated the bands from 1352 irreducible k-points. The sums over the Fermi surface are at 300 K, without spin–orbit coupling. The plasma frequency is Drude's, unscreened. All electrons are taken to have one mean free path λ, which isn't calculated. Correlations that make electrons heavier are left out.", "These are the figures of the magnetic order that is given, and can change much with that order.", "The remaining notes are on the crystal's structure and ground state.", "r²SCAN puts the magnetic metals Cr, Fe and Co too low in energy beside many of their compounds, so one that has been made can seem unstable, most of all where that element is among its competing phases.", "r²SCAN can give a metal moments that are too large, or that the real one lacks, and can choose the wrong order."], "caution": "Some of these results are doubtful; see the notes after them.", "values": {"plasma_frequency_eV": 1.48, "rms_fermi_velocity_1e5_m_per_s": 2.23, "resistivity_times_mean_free_path_1e-16_ohm_m2": 53.3, "lowest_plasma_frequency_eV": 1.39, "highest_plasma_frequency_eV": 1.62, "resistivity_times_mean_free_path_along_best_axis_1e-16_ohm_m2": 45.7, "resistivity_times_mean_free_path_along_worst_axis_1e-16_ohm_m2": 60.8}, "structure": {"cell": {"a": 6.36, "b": 3.693, "c": 7.58}, "sites": [["Hf", "4c", 0.0289, 0.25, 0.173], ["Cr", "4c", 0.1379, 0.25, 0.5568], ["P", "4c", 0.2665, 0.25, 0.865]], "relaxed_in": "r²SCAN", "starting_structure": "a calculated one from the Materials Cloud three-dimensional crystals database, as copied in the data set Massive Atomic Diversity"}, "ground_state": {"method": "r²SCAN", "program": "dft", "energy_above_hull_meV_per_atom": 11, "magnetic_order": "antiferromagnetic"}, "notes_on_the_results": {"notes": ["The plasma frequency is 1.62 eV along a, 1.42 along c and 1.39 along b, with a root mean square of 1.48.", "The resistivity times λ is 45.7 × 10⁻¹⁶ Ω m² along a, 55.6 along c and 60.8 along b, with a harmonic mean of 53.3.", "In this method it has few carriers, whose number rests on a slight overlap of the bands, so these figures are only rough."]}, "run_times": {"this_property": ["r²SCAN single point with band energies, 8 runs (12 atoms, 480 k-points, spin-polarised): from 69 s (bands at 320 k-points) to 1.7 min (bands at 676 k-points) on 16 vCPUs, summing to 11 min.", "BoltzTraP2, band interpolation and Boltzmann transport, 4 runs (12 atoms, 10 bands): from 4 s (84 irreducible k-points) to 13 s (1,352 irreducible k-points) on 4 vCPUs (AMD EPYC), summing to 27 s.", "Together these used 3.0 vCPU-hours."]}}